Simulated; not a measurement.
{"formula": "ScHf4In5", "space_group": "P4/mmm", "property": "a calculation that gave no result", "of": {"calculation": "magnetocrystalline anisotropy", "settings": {"functional": "r2SCAN", "self-consistent": false}}, "method": {"name": "magnetocrystalline anisotropy, for the crystal as relaxed in r²SCAN", "program": "dft"}, "notes": ["The remaining notes are on the crystal's structure and ground state.", "r²SCAN can give a metal moments that are too large, or that the real one lacks, and can choose the wrong order."], "caution": "The crystal's structure or ground state is in some doubt; see the notes after the results.", "structure": {"cell": {"a": 3.112, "c": 22.193}, "sites": [["Sc", "1a", 0, 0, 0], ["Hf", "2g", 0, 0, 0.2013], ["Hf", "2g", 0, 0, 0.4001], ["In", "1d", 0.5, 0.5, 0.5], ["In", "2h", 0.5, 0.5, 0.101], ["In", "2h", 0.5, 0.5, 0.3007]], "relaxed_in": "r²SCAN", "starting_structure": "a calculated one from the Alexandria database"}, "ground_state": {"method": "r²SCAN", "program": "dft", "energy_above_hull_meV_per_atom": 0, "magnetic_order": "ferromagnetic", "kind_of_order_is_decided_in_this_method": false}, "notes_on_the_results": {"notes": ["The anisotropy is not settled, since the spins' response to spin–orbit coupling could not be solved.", "The remaining notes are on the crystal's structure and ground state.", "The magnetic order is undecided, since the lowest states are too close to rank with confidence."]}, "run_times": {"this_calculation": ["r²SCAN single point with force-theorem magnetic anisotropy, stopped by an error (10 atoms, 196 k-points, spin-polarised): 46 s on 16 vCPUs (AMD EPYC)."]}}